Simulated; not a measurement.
{"formula": "Ba2LuNbO6", "space_group": "Fm-3m", "property": "band gap", "method": {"name": "HSE06, without phonons or spin–orbit coupling, but for the values that name the coupling", "program": "dft", "known_error": "In our tests on 35 oxides of early transition metals to which it gave over 4 eV, HSE06's gap was always wider than the measured one, mostly an edge of absorption, by 1.0 eV on average."}, "notes": ["The change that spin–orbit coupling makes to the gap is from HSE06 made self-consistent with it."], "values": {"band_gap_eV": 4.53, "gap_type": "direct", "valence_top_at": "Γ", "conduction_bottom_at": "Γ", "least_direct_gap_eV": 4.53, "band_gap_with_spin_orbit_eV": 4.5, "least_direct_gap_with_spin_orbit_eV": 4.5}, "structure": {"cell": {"a": 8.386}, "sites": [["Ba", "8c", 0.25, 0.25, 0.25], ["Lu", "4a", 0, 0, 0], ["Nb", "4b", 0.5, 0.5, 0.5], ["O", "24e", 0.2619, 0, 0]], "relaxed_in": "r²SCAN", "starting_structure": "a calculated one from the Materials Project"}, "ground_state": {"method": "r²SCAN", "program": "dft", "energy_above_hull_meV_per_atom": 0, "band_gap_eV": 3.47, "magnetic_order": "none"}, "run_times": {"this_property": ["HSE06 single point with band energies (10 atoms, 4×4×4 k-mesh, bands at 1 k-point): 12 s on 16 vCPUs (AMD EPYC).", "r²SCAN+SOC single point with band energies (10 atoms, 4×4×4 k-mesh, with a search for the band edges): 65 s on 16 vCPUs (Intel Xeon).", "HSE06+SOC single point (10 atoms, 4×4×4 k-mesh): 44 s on 16 vCPUs (AMD EPYC).", "Together these used 32 vCPU-minutes."]}}